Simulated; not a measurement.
{"formula": "Al5C3N", "space_group": "P6_3/mmc", "property": "Seebeck coefficient against doping and temperature", "of": {"carriers": "electrons"}, "method": {"name": "Boltzmann equation at a constant relaxation time, on r²SCAN's bands with spin–orbit coupling", "program": "The DFT code and BoltzTraP2 26.3.1"}, "notes": ["BoltzTraP2 interpolated the bands from 78 k-points that symmetry leaves distinct, and misses further points near the edges by about 5 meV.", "Each mass is that of one parabolic band with as many electrons and the same conductivity or Seebeck coefficient.", "The values without an axis are for grains of all orientations side by side.", "While one sign of carrier conducts, the coefficient depends on how the relaxation time changes with energy, and not on its length. The second set of values has scattering in proportion to the density of states, which in doped crystals missed measurements by more, nearly always falling short, and sometimes had the wrong sign.", "The highest power factor is sought among the dopings of 10¹⁷ to 10²¹ per cm³ that give the coefficient the carriers' own sign, and leave the Fermi level within 0.5 eV of the gap.", "Doping only moves the Fermi level in the static crystal's bands, which is crude at 10²¹ per cm³. Phonon drag and polarons are left out, and whether the crystal can be so doped or so heated isn't calculated.", "The remaining notes are on the crystal's structure and ground state.", "A measured crystal that otherwise matches it is reported with a distortion to a lower symmetry, which the calculated one lacks.", "The gap in r²SCAN is typically 20 to 30% too narrow, by our tests."], "caution": "Some of these results are doubtful; see the notes after them.", "values": {"net_doping_per_cm3": [1e+18, 1e+19, 1e+20, 1e+21], "seebeck_coefficient_microvolt_per_K": {"300 K": [-472, -278, -112, -28], "600 K": [-570, -373, -188, -54], "900 K": [-626, -428, -237, -77]}, "seebeck_coefficient_with_scattering_by_density_of_states_microvolt_per_K": {"300 K": [-416, -225, -71, -24], "600 K": [-509, -313, -133, -43], "900 K": [-567, -370, -183, -59]}, "seebeck_coefficient_by_axis_microvolt_per_K": {"a": {"300 K": [-474, -280, -115, -29], "600 K": [-576, -379, -195, -57], "900 K": [-633, -436, -244, -80]}, "c": {"300 K": [-463, -269, -97, -8], "600 K": [-540, -342, -151, -16], "900 K": [-580, -382, -187, -29]}}, "conductivity_over_relaxation_time_1e18_per_ohm_m_s": {"300 K": [0.077, 0.77, 7.4, 60], "600 K": [0.073, 0.73, 7.1, 59], "900 K": [0.069, 0.69, 6.7, 57]}, "conductivity_over_relaxation_time_by_axis_1e18_per_ohm_m_s": {"a": {"300 K": [0.093, 0.93, 9.1, 84], "600 K": [0.091, 0.91, 9.0, 82], "900 K": [0.088, 0.88, 8.7, 80]}, "c": {"300 K": [0.046, 0.45, 4.1, 12], "600 K": [0.038, 0.37, 3.3, 12], "900 K": [0.03, 0.3, 2.7, 11]}}, "undoped_seebeck_coefficient_microvolt_per_K": {"900 K": -727}, "undoped_seebeck_coefficient_with_scattering_by_density_of_states_microvolt_per_K": {"900 K": -1018}, "undoped_seebeck_coefficient_by_axis_microvolt_per_K": {"a": {"900 K": -708}, "c": {"900 K": -849}}, "undoped_conductivity_over_relaxation_time_1e18_per_ohm_m_s": {"900 K": 0.00017}, "undoped_conductivity_over_relaxation_time_by_axis_1e18_per_ohm_m_s": {"a": {"900 K": 0.00022}, "c": {"900 K": 6.7e-05}}, "undoped_carriers_of_each_sign_per_cm3": {"900 K": 2000000000000000.0}, "fermi_level_above_the_conduction_band_bottom_eV": {"300 K": [-0.08, -0.01, 0.08, 0.35], "600 K": [-0.21, -0.09, 0.05, 0.35], "900 K": [-0.37, -0.19, 0.01, 0.34]}, "conductivity_mass_in_electron_masses": {"300 K": [0.36, 0.37, 0.38, 0.47], "600 K": [0.39, 0.39, 0.4, 0.48], "900 K": [0.41, 0.41, 0.42, 0.49]}, "seebeck_mass_in_electron_masses": {"300 K": [0.85, 0.85, 0.89, 0.93], "600 K": [0.9, 0.9, 0.93, 0.91], "900 K": [0.93, 0.93, 0.94, 0.88]}, "highest_power_factor_over_relaxation_time_1e10_W_per_m_K2_s": {"300 K": 9.3, "600 K": 27, "900 K": 46}, "doping_at_that_power_factor_per_cm3": {"300 K": 8e+19, "600 K": 3e+20, "900 K": 3e+20}, "seebeck_coefficient_at_that_power_factor_microvolt_per_K": {"300 K": -128, "600 K": -127, "900 K": -148}, "gap_of_these_bands_eV": 1.84}, "structure": {"cell": {"a": 3.328, "c": 20.806}, "sites": [["Al", "2c", "1/3", "2/3", 0.25], ["Al", "4e", 0, 0, 0.1541], ["Al", "4f", "1/3", "2/3", 0.0479], ["C", "2a", 0, 0, 0], ["C", "4f", "1/3", "2/3", 0.14], ["N", "2b", 0, 0, 0.25]], "relaxed_in": "r²SCAN", "starting_structure": "a measured one from the Crystallography Open Database"}, "ground_state": {"method": "r²SCAN", "program": "dft", "energy_above_hull_meV_per_atom": 47, "magnetic_order": "none"}, "notes_on_the_results": {"notes": ["The bands have a gap of 1.84 eV, against a gap of 1.84 eV without spin–orbit coupling.", "Within 0.3 eV of their bottom, the conduction bands have minima at M (3 valleys). Valleys with a barrier of under 15 meV between them count as one.", "The undoped values hang on the gap, and the coefficient above all on the assumption that electrons and holes have the same relaxation time. At 900 K they hold only for a perfect crystal, since a real one's defects can outnumber so few carriers. At 900 K the coefficient can be tens of μV/K off, since the sums count no state over 18 kT from the Fermi level. At 300 and 600 K the gap is too wide for the sums to give them.", "The remaining notes are on the crystal's structure and ground state.", "The crystal's relaxation began in space group P6_3mc with 18 atoms in the primitive cell, and ended within 0.03 Å of the higher symmetry of space group P6_3/mmc."], "on_the_method": {"known_error": "In our only tests with gaps over 1 eV in r²SCAN, on three oxides and TiCoSb, whose gaps reach 2.2 eV, it fell short of all 14 measured coefficients, typically by a third."}}, "run_times": {"this_property": ["r²SCAN+SOC single point with band energies, 3 runs (18 atoms, 98 k-points): from 15 s (bands at 32 k-points) to 22 s (bands at 57 k-points) on 16 vCPUs (AMD EPYC), summing to 52 s.", "BoltzTraP2, band interpolation and Boltzmann transport (18 atoms, 16 bands, 78 irreducible k-points): 6 s on 4 vCPUs (AMD EPYC).", "BoltzTraP2, band interpolation and search for valleys (18 atoms, 16 bands, 78 irreducible k-points): 4 s on 4 vCPUs (AMD EPYC).", "Together these used 15 vCPU-minutes."]}}